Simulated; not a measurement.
{"formula": "ScTaS4", "space_group": "P2/m", "property": "refractive index and optical absorption", "method": {"name": "r²SCAN+rVV10 by independent particles, moved to HSE06's gap, without excitons, local fields, phonons or spin–orbit coupling", "program": "dft", "known_error": "In our tests on 54 crystals with direct gaps over 1.2 eV, it missed the refractive index measured below the gap by 3% on average, while Abbe numbers were about a quarter too high, and absorption near the edge was often only half the measured."}, "notes": ["Local fields would lower the index and the absorption most for light polarised perpendicular to its layers. In our tests on four layered semiconductors, that index less the one within the layers was 0.2 to 0.6 too high, so a large birefringence may be half the real one, and a small one many times too small or of the wrong sign."], "caution": "The crystal's structure or ground state is in some doubt; see the notes after the results.", "values": {"refractive_index_at_long_wavelengths": 3.29, "electronic_permittivity": 10.8, "refractive_index_at_589_nm": 4.1, "refractive_index_at_589_nm_by_polarisation": {"at 25° from c": 3.37, "at 26° from a": 4.31, "along b": 4.54}, "birefringence_at_long_wavelengths": 0.696, "birefringence_at_589_nm": 1.167, "abbe_number": null, "onset_of_direct_absorption_at_1_per_μm_eV": 0.85, "onset_above_band_gap_eV": 0.12, "onset_of_direct_absorption_at_10_per_μm_eV": 2.05, "direct_absorption_at_589_nm_per_μm": 14, "efficiency_of_an_ideal_solar_cell_0.5_μm_thick_by_direct_absorption_percent": 21.5}, "structure": {"cell": {"a": 6.214, "b": 3.538, "c": 5.781, "beta": 90.02}, "sites": [["Sc", "1a", 0, 0, 0], ["Ta", "1e", 0.5, 0.5, 0], ["S", "2m", 0.3451, 0, 0.2476], ["S", "2n", 0.1837, 0.5, 0.755]], "relaxed_in": "r²SCAN+rVV10", "starting_structure": "a calculated one from the Alexandria database"}, "ground_state": {"method": "r²SCAN+rVV10", "program": "dft", "energy_above_hull_meV_per_atom": 18, "magnetic_order": "none"}, "notes_on_the_results": {"notes": ["Every transition is moved up by 0.40 eV, which makes the least direct gap 0.84 eV, as in HSE06. The band gap in HSE06 is 0.73 eV, and without phonons nothing is absorbed between the two.", "The transition across r²SCAN+rVV10's least direct gap, at Γ, is weak: its Kane energy 2|p|²/m is 0.55 eV, as a mean over polarisations. That is summed over the 2 transitions within about 0.03 eV of the lowest. The first transition at that point whose mean Kane energy is 1 eV or more lies 1.10 eV higher.", "Some polarisation reaches 1 per μm at 0.84 eV, and at 1.04 eV all of them do, a spread of 0.20 eV. The first polarisation lies along b and the last at 19° from a, 90° apart.", "Up to 8 eV, the mean ε₂, smoothed, has peaks of 2.9 at 1.0 eV, 14 at 2.8 eV and 9.0 at 5.9 eV.", "Light of 589 nm lies above the direct gap, so the index there is the real part of a complex one, which we haven't tested and which can change fast with the wavelength. The mean index doesn't rise from 656 nm to 486, where it is 3.76 and 3.69, so it has no Abbe number.", "Sunlight (AM1.5G) offers 59.0 mA/cm² above the band gap of 0.73 eV, of which a film 500 nm thick on a mirror, with no reflection at its front, absorbs 52.0 by direct transitions. With only the radiative loss of a perfect absorber with that gap, a film's efficiency would be 21.5%.", "The onsets share the error of HSE06's gap. In our tests on 27 semiconductors to which it gave under 1 eV, HSE06 missed the measured gap by 0.2 eV on average.", "The remaining notes are on the crystal's structure and ground state.", "In r²SCAN+rVV10, a gap as narrow as this crystal's is often half the real one, or less."]}, "run_times": {"this_property": ["HSE06 single point with band energies (6 atoms, 128 k-points, bands at 6 k-points): 15 s on 16 vCPUs (AMD EPYC).", "HSE06 single point (6 atoms, 128 k-points): 41 s on 16 vCPUs (AMD EPYC).", "r²SCAN+rVV10 single point with independent-particle optics, 2 runs (6 atoms, 240 k-points): 18 s (1 k-point for the optics, 19 empty bands) and 14 min (35 empty bands) on 4 vCPUs (AMD EPYC).", "Together these used 73 vCPU-minutes."]}}